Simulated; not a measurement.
{"material": "amorphous SiO₂/largely crystalline HfO₂ with an oxide layer of 50% Dy and 50% Ge", "family": "dipole layers between amorphous silica and largely crystalline hafnia", "design": {"dopant": "Ge", "codopant": "Dy", "share": 50}, "added_cations_1e14_per_cm2": {"Dy": 3.63, "Ge": 3.63}, "method": "Learned potentials made this structure. NEP89 quenched the two films, and PET-MAD relaxed them, and then, with every mass set to 25 u, melted the middle of the stack at 5000 K, held it at 3200 K for 4.5 ps, cooled it to 1400 K in 9 ps and then to 100 K, and relaxed it. r²SCAN in our DFT code at 500 eV (PAW, Γ point, dipole correction) then relaxed it for up to 12 steps, towards 0.12 eV/Å. Atoms tagged 0 stayed where the potentials put them, and those tagged 2 moved as one body. The undoped stacks' and crystalline oxides' values were calculated beforehand in our DFT code, with the same PAW files. A threshold shift is the vacuum step of a blank, which is the same stack with a layer of HfO₂, less this stack's. The learned potential is poor for open 4f shells, so it melted Y in place of Dy, and only the DFT relaxation tells the two apart. There Dy is trivalent, with its 4f electrons held in the core, so their levels are left out of the gap.", "check_against_measurements": "This method missed its check: for six elements, differences between mean shifts were 0.32 V off, where 0.25 was allowed and predicting no change gives 0.44. That supports a large change's direction, and not its size. The other quantities are unchecked. Measured with Dy alone, in other stacks: about −0.25 V from a 1 nm cap, of which an unknown share reached the interface (Van Elshocht et al., Journal of Vacuum Science and Technology B 27, 209, 2009). No measured shift was compared for Ge.", "limits": "There is no silicon channel, gate metal or fixed charge, and the layer was put at the interface by hand. The potentials have no explicit long-range electrostatics. PET-MAD's energies favour large dipoles more than r²SCAN's do, so it probably exaggerates differences between layers. The slab's free faces can set its gap. The melt's height is fixed by an assumed volume for each oxide, which the added thickness mostly repeats.", "note": "This is one small glass. Its step scatters from glass to glass by 0.6 to 1.2 V, depending on the layer, so only the mean of many is a prediction. A state's shares are as our DFT code divides it among the atoms, and another division would give other shares.", "caution": "Some of these results are doubtful; see the notes after them.", "zero_of_the_shifts": "The blank only adds HfO₂ to HfO₂, which should shift nothing, yet its vacuum step lies 0.26 ± 0.05 V from that of the stack with no layer, for an unknown cause. So the zero of these shifts is unsure by about that much, and those from the blank were mostly more negative than the measured ones. This layer's mean shift is negative from the blank and positive from the stack with no layer, so the calculation doesn't show which way it moves a threshold.", "threshold_shift_of_all_cells_V": {"mean": -0.188, "standard_error": 0.068, "cells": 127, "mean_from_the_stack_with_no_layer": 0.074}, "r2SCAN": {"vacuum_step_hafnia_less_silica_eV": -2.083, "slab_gap_eV": 3.422, "highest_filled_state_shares": {"O": 0.95, "Si": 0.02, "Hf": 0.01, "Dy": 0.03, "Ge": 0.0}, "lowest_empty_state_shares": {"O": 0.5, "Si": 0.0, "Hf": 0.34, "Dy": 0.01, "Ge": 0.16}, "threshold_shift_V": 0.854, "largest_force_left_eV_per_angstrom": 0.731, "dopants": {"Dy": {"effective_coordination_number": 5.12, "oxygen_bond_angstrom": 2.271, "share_of_its_oxygens_on_Si": 0.32, "share_of_its_oxygens_on_Hf": 0.63}, "Ge": {"effective_coordination_number": 4.0, "oxygen_bond_angstrom": 1.779, "share_of_its_oxygens_on_Si": 0.0, "share_of_its_oxygens_on_Hf": 0.94}}, "Si_O_Si_bridges": 45, "oxygens_on_one_Si": 6, "O_O_bonds": 0}, "structure_from_the_learned_potentials": {"cell_angstrom": [10.5, 10.5, 29.0], "elements": "O Si O O Si Si O O O O O Si O Si O Si O O Si O O O O Si Si O Si O Si O Si O O O Si Si O O Si O O O Si O Si O Si Si Si O O O Si Si O O O Si O O O O O O O Si O O O O O O O O O Hf Hf O O O O O O O O Hf O O O O O O O Hf O O O O O O Hf Hf O O O O Hf O Hf Hf O O O Hf Hf O O O O Hf O O O Hf O Hf O O O Hf Hf Hf O Hf O Hf O Hf Hf Hf Hf O O Hf O O Dy O Ge O O Dy O O O Dy O Ge Ge Ge O O O O O Dy", "tags": "1000001100100110001011011011110010101011100100010011000011100010000010102122111222221221122212122111122111111221111212211121222222222211112211111111111111111111111111", "positions_angstrom": [[8.921, 9.431, 9.541], [5.124, 1.172, 6.132], [5.323, 3.706, 8.47], [8.865, 1.651, 5.835], [7.66, 2.62, 6.354], [10.136, 1.412, 6.805], [7.686, 1.619, 12.214], [3.355, 0.356, 10.481], [8.237, 4.099, 6.102], [4.528, 6.225, 8.476], [8.05, 7.531, 11.504], [8.641, 9.618, 7.962], [7.549, 8.554, 5.111], [3.433, 1.037, 11.955], [2.813, 2.608, 11.913], [0.167, 6.698, 8.496], [8.772, 8.165, 7.26], [3.753, 8.69, 8.937], [2.74, 9.912, 9.31], [9.89, 0.076, 7.684], [9.032, 3.134, 10.464], [5.009, 1.08, 12.366], [0.75, 8.021, 7.7], [9.673, 7.506, 11.453], [10.346, 9.914, 10.283], [2.434, 0.303, 7.996], [6.661, 8.29, 11.126], [10.223, 6.49, 12.57], [2.273, 3.869, 10.937], [3.396, 4.368, 9.911], [5.025, 7.752, 8.521], [9.002, 6.321, 5.292], [6.119, 1.752, 10.154], [10.246, 2.674, 7.834], [8.848, 2.786, 12.112], [6.013, 2.256, 8.667], [6.711, 9.898, 11.214], [3.163, 4.462, 7.073], [10.257, 2.545, 9.559], [1.882, 5.053, 11.957], [5.652, 7.773, 12.301], [3.552, 1.296, 5.752], [1.809, 5.321, 6.771], [8.399, 3.99, 13.07], [9.44, 5.14, 6.32], [1.423, 5.681, 8.324], [2.34, 0.419, 6.386], [1.152, 5.91, 13.181], [8.935, 7.883, 5.652], [7.305, 10.165, 7.238], [10.416, 1.007, 10.102], [0.84, 4.738, 14.303], [4.047, 4.688, 8.465], [1.264, 8.144, 6.151], [5.156, 1.198, 7.77], [0.493, 4.634, 6.05], [6.193, 7.897, 9.627], [6.409, 0.95, 11.532], [10.272, 2.198, 12.628], [9.471, 5.82, 7.798], [0.996, 1.225, 5.98], [10.416, 8.448, 5.247], [1.947, 7.216, 13.683], [2.024, 6.709, 5.904], [6.22, 2.295, 5.642], [6.49, 9.203, 6.189], [7.465, 2.416, 7.958], [5.609, 8.139, 7.045], [10.244, 7.003, 10.005], [2.268, 9.375, 5.864], [1.092, 3.325, 10.0], [5.518, 10.246, 5.455], [4.45, 5.042, 23.839], [3.173, 4.838, 19.454], [6.935, 10.29, 22.072], [8.41, 3.291, 23.459], [7.138, 8.442, 18.459], [3.063, 8.543, 20.074], [6.912, 9.721, 14.327], [1.685, 3.288, 22.073], [4.452, 8.54, 23.836], [6.932, 3.292, 22.076], [9.657, 3.299, 21.871], [4.453, 1.541, 23.836], [9.085, 8.719, 17.766], [5.82, 5.042, 22.366], [4.41, 10.293, 21.879], [5.416, 0.41, 18.104], [5.606, 5.116, 20.228], [1.685, 6.788, 22.075], [2.01, 1.536, 23.886], [9.705, 1.543, 23.825], [9.236, 1.558, 18.396], [0.571, 5.038, 22.358], [3.266, 9.784, 17.866], [7.264, 8.542, 23.887], [2.01, 5.035, 23.888], [0.253, 1.534, 20.334], [3.039, 6.99, 18.034], [5.72, 1.538, 20.3], [3.589, 1.071, 16.99], [0.574, 8.537, 22.356], [4.406, 6.793, 21.881], [5.663, 6.596, 17.944], [5.656, 8.462, 19.987], [0.367, 3.597, 18.082], [7.058, 1.608, 18.498], [2.461, 2.749, 17.015], [6.072, 7.956, 14.196], [0.575, 1.537, 22.355], [7.265, 1.54, 23.886], [6.336, 6.293, 15.233], [5.634, 3.249, 18.21], [9.757, 10.385, 19.58], [4.353, 3.225, 19.781], [2.01, 8.539, 23.887], [1.89, 0.641, 15.82], [6.934, 6.79, 22.077], [1.687, 10.288, 22.07], [9.832, 3.224, 19.711], [3.81, 5.132, 16.19], [4.729, 0.525, 15.47], [9.703, 5.043, 23.832], [0.556, 1.773, 17.114], [9.705, 8.539, 23.827], [8.411, 6.789, 23.46], [4.405, 3.296, 21.881], [9.658, 6.792, 21.871], [7.263, 5.04, 23.889], [3.156, 3.287, 23.465], [8.411, 10.289, 23.457], [5.822, 1.54, 22.365], [9.661, 10.291, 21.871], [3.157, 10.287, 23.462], [0.144, 8.391, 20.112], [6.966, 4.877, 18.439], [3.307, 1.552, 19.306], [4.228, 6.735, 19.671], [3.157, 6.787, 23.465], [5.823, 8.541, 22.364], [4.31, 10.297, 19.705], [7.88, 3.413, 19.519], [0.06, 5.15, 20.251], [1.802, 8.559, 18.445], [7.968, 4.482, 16.915], [10.256, 2.498, 15.528], [2.407, 9.066, 14.653], [9.332, 6.69, 15.544], [4.87, 6.447, 16.23], [1.097, 8.387, 16.373], [2.544, 0.349, 13.12], [2.096, 4.956, 17.514], [1.314, 9.374, 9.836], [7.73, 10.197, 19.33], [8.164, 6.639, 19.242], [9.11, 4.507, 15.007], [7.33, 1.23, 16.539], [9.863, 6.724, 19.814], [10.038, 7.635, 16.734], [6.377, 10.487, 15.821], [10.159, 9.072, 11.679], [0.748, 10.381, 18.28], [4.329, 7.941, 15.255], [6.463, 8.902, 16.702], [0.31, 6.718, 18.177], [1.312, 2.338, 13.948]]}, "structure_after_r2SCAN": {"cell_angstrom": [10.5, 10.5, 29.0], "elements": "O Si O O Si Si O O O O O Si O Si O Si O O Si O O O O Si Si O Si O Si O Si O O O Si Si O O Si O O O Si O Si O Si Si Si O O O Si Si O O O Si O O O O O O O Si O O O O O O O O O Hf Hf O O O O O O O O Hf O O O O O O O Hf O O O O O O Hf Hf O O O O Hf O Hf Hf O O O Hf Hf O O O O Hf O O O Hf O Hf O O O Hf Hf Hf O Hf O Hf O Hf Hf Hf Hf O O Hf O O Dy O Ge O O Dy O O O Dy O Ge Ge Ge O O O O O Dy", "tags": "1000001100100110001011011011110010101011100100010011000011100010000010102122111222221221122212122111122111111221111212211121222222222211112211111111111111111111111111", "positions_angstrom": [[8.95, 9.443, 9.542], [5.124, 1.172, 6.132], [5.323, 3.706, 8.47], [8.865, 1.651, 5.835], [7.66, 2.62, 6.354], [10.136, 1.412, 6.805], [7.718, 1.536, 12.154], [3.447, 0.389, 10.371], [8.237, 4.099, 6.102], [4.528, 6.225, 8.476], [8.078, 7.6, 11.464], [8.641, 9.618, 7.962], [7.549, 8.554, 5.111], [3.459, 1.074, 11.82], [2.836, 2.62, 11.792], [0.167, 6.698, 8.496], [8.772, 8.165, 7.26], [3.753, 8.69, 8.937], [2.757, 9.909, 9.284], [9.89, 0.076, 7.684], [8.921, 3.109, 10.315], [5.001, 1.096, 12.336], [0.75, 8.021, 7.7], [9.682, 7.563, 11.42], [10.372, 9.945, 10.268], [2.434, 0.303, 7.996], [6.646, 8.288, 11.099], [10.146, 6.502, 12.548], [2.224, 3.898, 10.914], [3.341, 4.455, 9.918], [5.025, 7.752, 8.521], [9.002, 6.321, 5.292], [6.095, 1.828, 10.174], [10.246, 2.674, 7.834], [8.741, 2.814, 11.952], [6.013, 2.256, 8.667], [6.613, 9.902, 11.021], [3.163, 4.462, 7.073], [10.23, 2.563, 9.526], [1.744, 4.858, 12.157], [5.806, 7.746, 12.378], [3.552, 1.296, 5.752], [1.809, 5.321, 6.771], [8.148, 4.054, 12.783], [9.44, 5.14, 6.32], [1.423, 5.681, 8.324], [2.34, 0.419, 6.386], [1.09, 6.014, 13.168], [8.935, 7.883, 5.652], [7.305, 10.165, 7.238], [10.45, 1.038, 10.088], [0.619, 5.196, 14.539], [4.047, 4.688, 8.465], [1.264, 8.144, 6.151], [5.156, 1.198, 7.77], [0.493, 4.634, 6.05], [6.195, 7.821, 9.622], [6.396, 0.927, 11.49], [10.218, 2.402, 12.448], [9.471, 5.82, 7.798], [0.996, 1.225, 5.98], [10.416, 8.448, 5.247], [1.993, 7.301, 13.39], [2.024, 6.709, 5.904], [6.22, 2.295, 5.642], [6.49, 9.203, 6.189], [7.465, 2.416, 7.958], [5.609, 8.139, 7.045], [10.277, 7.017, 10.01], [2.268, 9.375, 5.864], [1.021, 3.411, 9.986], [5.518, 10.246, 5.455], [3.923, 5.194, 23.184], [2.691, 4.992, 18.78], [6.407, 10.443, 21.417], [7.882, 3.443, 22.804], [6.613, 8.668, 17.954], [2.543, 8.662, 19.423], [6.803, 9.863, 13.842], [1.157, 3.44, 21.418], [3.925, 8.692, 23.181], [6.404, 3.444, 21.421], [9.129, 3.452, 21.216], [3.925, 1.693, 23.181], [8.605, 9.016, 17.248], [5.292, 5.194, 21.711], [3.882, 10.445, 21.224], [5.033, 0.39, 17.542], [5.135, 5.223, 19.567], [1.157, 6.94, 21.42], [1.483, 1.688, 23.231], [9.177, 1.695, 23.17], [8.762, 1.725, 17.756], [0.044, 5.19, 21.703], [2.809, 9.888, 17.212], [6.737, 8.694, 23.232], [1.482, 5.188, 23.233], [-0.266, 1.71, 19.698], [2.479, 7.104, 17.355], [5.184, 1.717, 19.645], [3.226, 1.244, 16.404], [0.047, 8.689, 21.701], [3.878, 6.945, 21.226], [5.123, 6.812, 17.479], [5.139, 8.693, 19.436], [0.256, 3.569, 17.684], [6.586, 1.76, 17.909], [2.116, 2.92, 16.05], [6.467, 7.885, 14.224], [0.047, 1.689, 21.7], [6.738, 1.692, 23.231], [6.097, 6.108, 15.244], [5.186, 3.413, 17.493], [9.274, 10.544, 18.968], [3.924, 3.429, 19.106], [1.483, 8.691, 23.232], [1.517, 0.7, 15.342], [6.406, 6.943, 21.422], [1.16, 10.44, 21.415], [9.302, 3.398, 19.044], [3.431, 5.182, 15.597], [4.307, 0.449, 14.922], [9.176, 5.195, 23.177], [0.203, 1.881, 16.611], [9.177, 8.691, 23.172], [7.883, 6.941, 22.805], [3.877, 3.448, 21.226], [9.13, 6.944, 21.216], [6.735, 5.193, 23.234], [2.628, 3.439, 22.81], [7.883, 10.441, 22.802], [5.294, 1.692, 21.71], [9.133, 10.444, 21.216], [2.629, 10.439, 22.808], [-0.344, 8.513, 19.471], [6.521, 5.068, 17.716], [2.873, 1.742, 18.505], [3.67, 6.824, 19.027], [2.629, 6.939, 22.81], [5.295, 8.693, 21.709], [3.796, 10.39, 19.074], [7.317, 3.562, 18.915], [-0.493, 5.326, 19.57], [1.298, 8.692, 17.793], [8.11, 4.633, 16.704], [9.928, 2.68, 15.078], [2.384, 9.181, 14.336], [8.451, 7.244, 14.905], [4.436, 6.524, 15.73], [0.559, 8.563, 15.714], [2.43, 0.396, 12.859], [1.574, 5.11, 16.654], [1.346, 9.391, 9.862], [7.259, 10.411, 18.817], [7.607, 6.885, 18.64], [8.894, 4.662, 14.632], [6.78, 1.467, 15.951], [9.328, 6.895, 19.13], [9.464, 7.971, 16.103], [6.021, 10.623, 15.187], [10.18, 9.112, 11.678], [0.313, 10.516, 17.721], [4.306, 7.998, 14.795], [6.219, 9.022, 16.09], [-0.325, 6.901, 17.447], [1.297, 2.379, 13.724]]}, "notes_on_the_results": {"known_limit": "Where our DFT code holds a lanthanide's 4f shell in the core, it uses pslibrary's PAW files with an added f projector. That projector was set by agreement with VASP, so a repeat in VASP isn't wholly independent. "}, "run_times": ["melt and quench of 2 cells with the learned potential PET-MAD, 64 runs (166 atoms): 1,964 to 5,375 s each on 4 vCPUs (AMD EPYC, Intel Xeon).", "r²SCAN relaxation in our DFT code, 128 runs (166 atoms): 105 to 1,311 s each on 16 vCPUs (AMD EPYC, Intel Xeon).", "HSE06 single point in our DFT code, 4 runs (166 atoms): 472 to 553 s each on 16 vCPUs (AMD EPYC)."]}